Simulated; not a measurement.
{"fragment": "Ru(EtCp)2", "formula": "RuC14H18", "covered_by": "O*, 12 in the cell, or 7.5 a nm²", "abbreviations": {"EtCp": "ethylcyclopentadienyl, C7H9"}, "face": "Ru(0001)", "about": "Part of a network of reactions for the thermal atomic layer deposition of Ru on itself. The slab was cut from the crystal at rev-vdW-DF2's lattice (a = 2.711, c = 4.276 Å), and is 6.4 Å thick, with its lowest 50% of atoms held. In rev-vdW-DF2's tests of this slab with Cl, CO and an adatom, a finer k-mesh than the energies' moved an energy of adsorption by up to 0.01 eV (0.5%), a wider cell (where the site was the same) by 0.01 eV (0.6%), and more held layers by 0.07 eV (3.3%), where the percentages are of those energies' mean size.", "method": "Plane-wave PAW DFT in our DFT code. rev-vdW-DF2 made the structures and vibrations, from starts that learned potentials proposed, and r²SCAN+rVV10, optB88-vdW and RPBE are single points on those structures. optB88-vdW is close kin to rev-vdW-DF2, so their agreement shows little. RPBE has no dispersion, so it binds large fragments too weakly, to the slab and to each other. A star marks what is adsorbed. Energies are electronic, with no zero-point energy unless they say so. PET-MAD ran with D3 dispersion. The slab is Ru100, with its lowest 50 atoms held, in a cell of 1.59 nm² by 27.5 Å, with a dipole correction. Its k-mesh is 2×2 shifted for structures and 3×3 shifted for energies, which are extrapolated from a Gaussian smearing of 0.2 eV. Each energy had a search for lower electronic states. rev-vdW-DF2's also tested for a magnet, and the other methods have spin only where it found one. In a bond or a structure the slab's atoms are marked (s) and the layer's (l), and z is from the slab's highest atom under the layer alone. Atoms count as bonded within 1.22 times the sum of their covalent radii plus 0.1 Å, and hollows of different stacking aren't told apart. Wavenumbers are with the slab held still, so by the reduced mass the stretch of a bond to one of its atoms is too low, by up to about half where that atom is much the lighter. The layer is held still too, so the stretch of a heavy atom's bond to one of its light atoms can be several times too low. The layer's copies are spectators, and whatever the equation names is added to them. Every structure has that same count, which stay whole on the slab but are arranged anew, and its energy is taken against the layer alone, as its own search arranged it, which needn't be the lowest way. What is added can squeeze the spectators into the rest of a small cell, which can cost more than on a wide face at this coverage. Only a metal atom that is added, bare or in a complex, may bond to spectators, and not if one of its ligands is their like. Any other bond to one counts as another species, and so as another step. Whether such a layer would form, or last at a process's temperature, isn't tested here.", "the_layer_alone_in_rev-vdW-DF2": {"copies_by_their_bonds": {"O to 3 Ru": 12}}, "known_errors": ["Against 9 binding energies of H, O and small molecules on Ru, Rh and Ir, derived from measurements, the mean absolute error was 0.33 eV (29% of the mean size) in rev-vdW-DF2, 0.49 (43%) in r²SCAN+rVV10, 0.33 (29%) in optB88-vdW and 0.29 (25%) in RPBE. In rev-vdW-DF2, all of them were too strong. RPBE's error is mostly that of NH₃ and two alkanes, which it binds too weakly or not at all. In rev-vdW-DF2, 7 differences between them of over 0.2 eV (0.61 on average) were 25% off, and 100% had the right sign. So rev-vdW-DF2 missed our pass mark (0.2 eV and 25%, with differences under 50% off and 85% right in sign). Trends between faces are barely tested. No measured case had a halogen, a precursor or a large ligand, or was on Mo or a compound.", "In all 26 whole reactions that were checked against tabulated enthalpies (of metal halides, carbonyls and RuO₄), all four methods put the way from the gaseous precursor to the film too far uphill, by a mean 1.6 to 1.9 eV a molecule (47% to 57% of the mean size). Their spread doesn't show this error, and how it's shared among the steps is unknown.", "That check is of clean faces. Among spectators only two values were checked, water's binding among O on Ru and CO's barrier to burning among O on Rh (with 0.44 of a layer, against the measured 0.5), and the mean absolute error was 0.18 eV (20% of the mean size) in rev-vdW-DF2, 0.33 (37%) in r²SCAN+rVV10, 0.18 (21%) in optB88-vdW and 0.27 (30%) in RPBE. These are too few for a pass.", "A lower arrangement may exist. A fragment that is no step's reactant has seldom had such a start.", "Of 161 random states and tops on covered faces, a search twice as long from another seed found one lower by over 0.1 eV for 29 (18%), by 1.12 eV at most, and only a higher one for 25. It found one for 1 of the 2 that had none.", "In 14 random cases with no spin in the narrower cells, VASP's r²SCAN+rVV10 gave the saddles' heights over their two ends within 0.008 eV of this program's on average (1.0% of their mean size), and 0.04 eV at worst."], "search": "The learned potential PET-MAD relaxed 56 starts, and then 32 changes to the lowest. The starts brought the free molecule down onto the layer or into a hole in it, or took its poses from the clean face, so a lower form may lie behind a barrier. Another learned potential relaxed the lowest again. DFT relaxed 5 of the proposed structures.", "reaction": "Ru(EtCp)2(g) → Ru(EtCp)2*", "its_energy_eV": {"covered": {"rev-vdW-DF2": -1.32, "r²SCAN+rVV10": -1.63, "optB88-vdW": -1.41, "RPBE": 0.76, "range": "2.39 eV, 187% of their mean size (0.31 eV without RPBE)", "signs": "differ, but only by RPBE's"}, "clean": {"rev-vdW-DF2": -1.45, "r²SCAN+rVV10": -1.83, "optB88-vdW": -1.45, "RPBE": 0.58}}, "rise_from_the_clean_face_eV": {"rev-vdW-DF2": 0.13, "r²SCAN+rVV10": 0.21, "optB88-vdW": 0.04, "RPBE": 0.18, "range": "0.17 eV, 121% of their mean size (0.17 eV without RPBE)", "signs": "agree"}, "in_rev-vdW-DF2": {"bonded": "C to 1 Ru (×2); C to 3 Ru", "bonded_on_the_clean_face": "C to 1 Ru (×3); H to 1 Ru", "bonds_to_the_slab_Å": {"C28–Ru(s)": [2.43], "C30–Ru(s)": [2.35, 2.43, 2.49], "C32–Ru(s)": [2.47]}, "own_bonds_Å": {"C2–C6": 1.53, "Ru1–C9": 2.2, "C6–C9": 1.5, "Ru1–C10": 2.18, "C9–C10": 1.44, "Ru1–C12": 2.17, "C10–C12": 1.44, "Ru1–C14": 2.19, "C12–C14": 1.43, "Ru1–C16": 2.19, "C9–C16": 1.44, "C14–C16": 1.43, "C18–C22": 1.52, "Ru1–C25": 2.23, "C22–C25": 1.5, "Ru1–C26": 2.22, "C25–C26": 1.43, "Ru1–C28": 2.19, "C26–C28": 1.44, "Ru1–C30": 2.19, "C28–C30": 1.5, "C30–H31": 1.14, "Ru1–C32": 2.2, "C25–C32": 1.44, "C30–C32": 1.5}, "bader_charge_e": 0.35, "bader_charges_e": {"Ru1": 0.66, "C2": 0.04, "C6": 0.07, "C9": -0.07, "C10": -0.11, "C12": -0.1, "C14": -0.09, "C16": -0.1, "C18": 0.03, "C22": 0.07, "C25": -0.05, "C26": -0.07, "C28": -0.2, "C30": -0.32, "C32": -0.21}, "work_function_eV": {"the_layer_alone": 6.06, "with_it": 4.41}, "wavenumbers_cm-1": "31 39 40 47 52 70 85 96 105 143 165 184 209 226 232 257 275 348 366 374 395 406 434 450 469 545 560 587 595 609 619 707 757 764 772 783 812 819 821 834 852 864 877 888 891 923 938 969 980 1011 1032 1036 1044 1045 1052 1059 1065 1101 1154 1191 1214 1225 1249 1250 1284 1298 1304 1345 1353 1363 1367 1370 1384 1409 1420 1439 1441 1449 1450 1454 1457 2579 2910 2937 2942 2946 2962 2969 3005 3011 3024 3025 3090 3099 3121 3133 3143 3150 3154", "to_the_nearest_spectators_Å": ["H31–O(l) 2.08", "H24–O(l) 2.36", "H29–O(l) 2.41"], "structure_Å": "Ru1 0.00 0.00 3.96; C2 -3.52 -1.67 4.33; H3 -2.79 -2.15 3.66; H4 -4.52 -1.87 3.91; H5 -3.46 -2.15 5.32; C6 -3.29 -0.16 4.43; H7 -3.44 0.31 3.44; H8 -4.05 0.29 5.09; C9 -1.94 0.24 4.96; C10 -1.05 -0.53 5.79; H11 -1.22 -1.56 6.11; C12 0.09 0.28 6.11; H13 0.94 -0.03 6.71; C14 -0.08 1.56 5.49; H15 0.61 2.39 5.54; C16 -1.33 1.53 4.78; H17 -1.74 2.34 4.18; C18 2.75 -3.00 4.67; H19 2.90 -3.97 5.17; H20 3.62 -2.83 4.01; H21 2.75 -2.22 5.44; C22 1.45 -3.01 3.87; H23 0.60 -3.25 4.52; H24 1.50 -3.81 3.11; C25 1.17 -1.72 3.15; C26 1.98 -0.55 3.11; H27 2.94 -0.42 3.60; C28 1.36 0.46 2.30; H29 1.65 1.51 2.28; C30 0.07 -0.11 1.78; H31 -0.85 0.53 1.97; C32 0.01 -1.49 2.34; H33 -0.88 -2.13 2.33; Ru(s) 1.44 0.56 -0.13; Ru(s) -1.19 0.62 -0.06; Ru(s) 0.11 -1.72 -0.12; O(l) -2.52 1.49 1.19; O(l) 2.74 -3.31 1.17; O(l) 1.44 3.65 1.19"}, "run_times": ["a search for a fragment's layers with the learned potential PET-MAD (137 atoms): 3,325 s on 16 vCPUs (AMD EPYC).", "anneals by molecular dynamics, and relaxations with a learned potential, and not DFT (112 atoms): 113 s on one shared H100.", "relaxations with a learned potential, and not DFT, 2 runs (112 to 145 atoms): 1 to 2 s each on one shared H100.", "rev-vdW-DF2 relaxation of a slab in our DFT code, 9 runs (112 to 145 atoms): 83 to 1,648 s each on 16 vCPUs (AMD EPYC, Intel Xeon).", "rev-vdW-DF2 single point on a slab in our DFT code, with a search for lower electronic states, 5 runs (112 to 145 atoms): 66 to 926 s each on 16 vCPUs (AMD EPYC).", "a search for a fragment's poses with the learned potential PET-MAD (133 atoms): 593 s on 16 vCPUs (AMD EPYC).", "a search for a fragment's poses among spectators with the learned potential PET-MAD, 2 runs (145 atoms): 479 to 540 s each on 16 vCPUs (AMD EPYC).", "r²SCAN+rVV10 single point on a slab in our DFT code, with a search for lower electronic states, 2 runs (112 to 145 atoms): 411 to 483 s each on 16 vCPUs (AMD EPYC).", "optB88-vdW single point on a slab in our DFT code, with a search for lower electronic states, 2 runs (112 to 145 atoms): 93 to 126 s each on 16 vCPUs (AMD EPYC).", "RPBE single point on a slab in our DFT code, with a search for lower electronic states, 2 runs (112 to 145 atoms): 91 to 111 s each on 16 vCPUs (AMD EPYC).", "rev-vdW-DF2 force constants of an adsorbate by finite differences in our DFT code, 6 runs (145 atoms): 1,039 to 1,656 s each on 16 vCPUs (AMD EPYC)."]}